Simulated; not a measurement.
{"formula": "Y3InC", "space_group": "Pm-3m", "property": "vacancy", "of": {"defect": "Y vacancy", "charge": 0}, "method": {"name": "r²SCAN supercell, relaxed in a fixed cell", "program": "dft", "known_error": "In 25 pure metals the vacancy's energy was 0.3 eV from the measured one on average and up to 1.1 eV off; no alloy or metallic compound was checked, and of magnetic compounds only two oxides, whose O vacancies were 0.3 and 0.9 eV too high."}, "notes": ["It is in a supercell of 50 atoms that repeats every 11.0 Å.", "Its cell was run without spin, so no moment was looked for.", "In the compound the chemical potential of Y is at most its element's, and wherever it is lower, the vacancy costs less by as much."], "caution": "The crystal's structure or ground state is in some doubt; see the notes after the results.", "structure": {"cell": {"a": 4.919}, "sites": [["Y", "3c", 0, 0.5, 0.5], ["In", "1a", 0, 0, 0], ["C", "1b", 0.5, 0.5, 0.5]], "relaxed_in": "r²SCAN", "starting_structure": "a calculated one from the Materials Project"}, "values": {"formation_energy_with_its_atom_put_in_its_element_eV": 3.97, "the_same_with_no_atom_moved_eV": 4.94, "element_as": "hcp Y (space group P6_3/mmc, ferromagnetic in r²SCAN, unlike the real metal; the moments lower that metal by about 40 meV per Y atom)", "change_of_net_moment_muB": null}, "ground_state": {"method": "r²SCAN", "program": "dft", "energy_above_hull_meV_per_atom": 0, "magnetic_order": "none"}, "notes_on_the_results": {"notes": ["Relaxing moves the nearest atoms: 2 C by 0.14 Å outwards.", "A learned potential (PET-OMat) gave DFT its first guess, and found no other low minimum by pushing the atoms around this vacancy.", "The remaining notes are on the crystal's structure and ground state.", "The ground state's bands, in r²SCAN, touch or overlap only slightly, and that functional can close a real gap."]}, "run_times": {"this_property": ["The learned potential PET-OMat, relaxations of a supercell with a vacancy (49 atoms, 1 defect position): 25 s on 16 vCPUs (Intel Xeon).", "r²SCAN relaxation in a fixed cell, 2 runs (18 k-points): 37 s (49 atoms, 4 steps) and 67 s (50 atoms, 5 steps) on 16 vCPUs (Intel Xeon).", "r²SCAN single point, 2 runs (5 atoms): 10 s (180 k-points) and 29 s (1,440 k-points) on 4 vCPUs (Intel Xeon).", "r²SCAN single point, 2 runs (49 atoms): 37 s (18 k-points) and 91 s (144 k-points) on 16 vCPUs.", "Together these used 71 vCPU-minutes.", "Its runs, timed or not, include those on the perfect crystal, but not any shared ones behind its element's energy."]}}